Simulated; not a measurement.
{"material": "amorphous B₄₂C₄₁Si₁₀H₇ at 2.721 g/cm³", "nominal_atomic_percent": {"B": 42.0, "C": 41.0, "H": 7.0, "Si": 10.0}, "how_its_cells_were_made": "Learned potentials (NEPs) cooled 6 melts of about 104 atoms (starting temperature 3600 to 4000 K) at 8.1 to 32 K/ps, at the stated density. Of several coolings of each, the amorphous one of lowest energy was annealed by the learned potential PET-MAD. The amorphous ones were 6 from the NEP fitted to PBEsol. VASP, in r²SCAN+rVV10 without spin, then relaxed each glass's atoms at 0 K. Springs hindered gas molecules from forming while it was hot. The density is an input. So fast a quench leaves far more dangling bonds than a real film has, and the composition may really crystallise or unmix.", "cell": "Number 1 of 6. One cell's values scatter about the glass's.", "atoms_in_the_cell": {"B": 43, "C": 42, "H": 7, "Si": 10}, "structure": {"method": "A learned potential's quench, last relaxed in r²SCAN+rVV10 by our DFT code.", "cubic_cell_side_angstrom": 9.155, "positions_angstrom": {"B": [[5.13, 0.73, 3.33], [0.37, 7.68, 8.72], [0.55, 5.09, 4.97], [0.59, 0.58, 0.76], [3.55, 1.24, 8.17], [1.97, 6.72, 3.14], [6.42, 5.68, 2.15], [3.98, 8.35, 2.37], [7.36, 6.35, 8.59], [1.77, 2.35, 3.41], [8.93, 7.6, 4.04], [3.06, 9.13, 4.01], [6.04, 6.21, 6.86], [4.13, 2.32, 1.33], [7.13, 3.79, 0.41], [6.46, 2.32, 5.1], [1.15, 0.11, 5.16], [3.3, 3.79, 8.7], [2.85, 8.86, 0.01], [8.36, 1.74, 0.96], [4.25, 6.12, 6.34], [6.97, 4.59, 4.75], [8.79, 7.23, 6.55], [4.71, 7.2, 3.45], [7.85, 0.27, 5.59], [5.3, 5.2, 0.52], [7.34, 2.14, 7.66], [2.91, 8.28, 6.96], [3.14, 4.17, 2.7], [4.6, 5.65, 8.06], [0.17, 5.13, 0.58], [1.1, 0.44, 7.55], [5.12, 2.85, 7.57], [8.8, 4.37, 2.85], [5.92, 3.15, 2.54], [4.93, 8.06, 9.01], [0.66, 9.12, 2.72], [9.12, 6.79, 1.68], [6.21, 7.03, 4.31], [5.08, 4.44, 6.68], [1.33, 2.99, 1.69], [6.08, 1.31, 0.76], [7.1, 8.82, 8.11]], "C": [[0.15, 5.76, 6.42], [6.21, 8.98, 0.24], [1.59, 0.74, 3.76], [2.82, 2.81, 2.1], [2.82, 6.77, 6.77], [2.06, 0.25, 6.36], [8.3, 5.2, 4.06], [6.13, 3.41, 4.07], [8.98, 8.33, 5.4], [5.63, 8.43, 3.07], [5.44, 5.93, 3.3], [8.53, 0.45, 1.82], [0.98, 6.41, 0.22], [2.13, 5.33, 2.42], [2.07, 4.04, 7.79], [2.45, 1.56, 7.02], [7.75, 6.7, 3.72], [1.29, 3.43, 4.75], [0.68, 2.1, 0.59], [8.12, 7.61, 8.02], [7.7, 1.48, 4.63], [6.56, 4.87, 6.24], [3.83, 4.67, 5.52], [5.81, 6.41, 8.64], [4.08, 8.88, 7.81], [7.62, 6.66, 2.11], [7.15, 2.24, 0.1], [5.5, 7.19, 5.81], [8.62, 2.83, 7.05], [3.83, 5.1, 0.11], [8.0, 4.93, 8.93], [3.22, 7.53, 3.78], [0.74, 7.58, 2.74], [5.38, 1.75, 2.13], [1.31, 8.85, 8.86], [3.69, 7.9, 0.93], [4.33, 0.75, 4.71], [4.22, 2.52, 8.84], [0.83, 4.57, 1.89], [6.82, 0.5, 6.81], [6.16, 4.29, 1.46], [6.11, 2.03, 6.65]], "H": [[0.69, 2.44, 2.74], [4.01, 1.74, 5.04], [7.91, 1.38, 3.57], [8.21, 3.33, 2.65], [2.95, 0.93, 0.28], [3.45, 0.32, 2.6], [9.15, 0.75, 7.32]], "Si": [[7.01, 8.42, 1.78], [4.64, 4.44, 3.9], [2.51, 6.11, 5.06], [9.02, 2.51, 5.34], [1.52, 5.75, 7.64], [2.54, 3.34, 6.13], [5.11, 8.97, 6.21], [0.99, 2.6, 8.03], [2.76, 6.31, 0.93], [8.12, 4.57, 7.14]]}}, "density": {"method": "It's an input.", "g_per_cm3": 2.72}, "pressure": {"method": "The static pressure at that density, in r²SCAN+rVV10 by our DFT code.", "known_error": "It was within 1.5 GPa of VASP's in 19 films. It depends on the quench, and isn't a prediction of a deposited film's stress.", "gpa": 7.7}, "thermal_conductivity": {"method": "Calculated by the harmonic theory of Allen and Feldman, in r²SCAN+rVV10 without spin, by our plane-wave PAW DFT code. That relaxed the cell's atoms again at its volume, to 0.003 eV/Å, and found its force constants by perturbation theory, at 500 eV and the k-point (¼, ¼, ¼). They were interpolated to 4×4×4 wavevectors, with the long-ranged forces of the Born charges. A mode's diffusivity sums its couplings to the others by the heat flux, and we gave that sum's delta function a Gaussian's standard deviation of 2.3 meV, which is four spacings of the lower half of the modes. The modes have Bose–Einstein statistics, and the structure is frozen at every temperature. Anharmonicity, the long free paths of sound waves, any electrons' heat and a film's interfaces are left out.", "known_error": "It failed its check, and can read far too low. For 17 films of silicon nitride, silicon and carbon at room temperature, it gave a median 0.7 of the measured value, and 0.4 to 1.0 for eight in ten. It told them apart no better than one constant does. Hydrogenated silicon came out at a third of the measured value, and a bulk diamond-like carbon at under a tenth. Three carbon films read 0.8 to 1.5 at room temperature, and 0.4 to 0.9 at 100 K.", "cautions": ["Some of these results are doubtful; see the notes after them."], "at_300_k_w_per_m_k": 1.63, "along_x_y_and_z_at_300_k_w_per_m_k": [1.66, 1.68, 1.55], "by_temperature_w_per_m_k": {"100 K": 0.457, "150 K": 0.821, "200 K": 1.15, "250 K": 1.42, "300 K": 1.63, "400 K": 1.92, "500 K": 2.11, "600 K": 2.23}, "notes_on_the_results": {"cautions": ["In this cell, halving or doubling the Gaussian changes the value at 300 K by 10%.", "In this cell, halving or doubling the Gaussian changes the value at 100 K by 30%."]}}, "dielectric_response": {"method": "Perturbation theory in r²SCAN+rVV10 by our DFT code, on a shifted 2×2×2 mesh, with the ions' part from the harmonic modes at Γ. One soft mode can dominate that part in a cell.", "known_error": "These weren't checked against measurements, and defect levels in a quenched cell's gap can inflate them. In 16 cells the electronic constant was a median 7% above that of a method in VASP, and the static one 11%.", "electronic_dielectric_constant": 9.57, "static_dielectric_constant": 14.2, "mean_born_charges_e": {"B": 1.55, "C": -2.23, "H": -0.28, "Si": 2.88}}, "run_times": ["r²SCAN+rVV10 relaxation, perturbation theory with a field and Allen–Feldman sums in our DFT code (102 atoms): 430 s on 16 vCPUs (AMD EPYC)."]}